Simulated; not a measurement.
{"formula": "CaLa2SnO6", "space_group": "R3", "property": "refractive index and optical absorption", "method": {"name": "r²SCAN by independent particles, moved to HSE06's gap, without excitons, local fields, phonons or spin–orbit coupling", "program": "dft", "known_error": "In our tests on 54 crystals with direct gaps over 1.2 eV, it missed the refractive index measured below the gap by 3% on average, while Abbe numbers were about a quarter too high, and absorption near the edge was often only half the measured."}, "notes": ["r²SCAN misplaces the f levels of La, so the transitions from or to them are unreliable.", "The remaining notes are on the crystal's structure and ground state.", "The gap in r²SCAN is typically 20 to 30% too narrow, by our tests."], "structure": {"cell": {"a": 5.91, "c": 14.41}, "sites": [["Ca", "3a", 0, 0, 0], ["La", "3a", 0, 0, 0.2379], ["La", "3a", 0, 0, 0.7339], ["Sn", "3a", 0, 0, 0.5032], ["O", "9b", 0.0399, 0.7449, 0.5931], ["O", "9b", 0.068, 0.3409, 0.0975]], "relaxed_in": "r²SCAN", "starting_structure": "a calculated one from the Alexandria database"}, "values": {"refractive_index_at_long_wavelengths": 1.97, "electronic_permittivity": 3.89, "refractive_index_at_589_nm": 2.01, "refractive_index_at_589_nm_by_polarisation": {"across c": 2.03, "along c": 1.96}, "birefringence_at_long_wavelengths": 0.065, "birefringence_at_589_nm": 0.068, "abbe_number": 40, "onset_of_direct_absorption_at_1_per_μm_eV": 5.83, "onset_above_band_gap_eV": 0.29, "onset_of_direct_absorption_at_10_per_μm_eV": 6.11, "direct_absorption_at_589_nm_per_μm": 0, "efficiency_of_an_ideal_solar_cell_0.5_μm_thick_by_direct_absorption_percent": 0.0}, "ground_state": {"method": "r²SCAN", "program": "dft", "energy_above_hull_meV_per_atom": 34, "magnetic_order": "none"}, "notes_on_the_results": {"notes": ["Every transition is moved up by 0.93 eV, which makes the least direct gap 5.81 eV, as in HSE06. The band gap in HSE06 is 5.54 eV, and without phonons nothing is absorbed between the two.", "The transition across r²SCAN's least direct gap, at Γ, is allowed: its Kane energy 2|p|²/m is 1.98 eV, as a mean over polarisations (0.00 across c and 6.0 along c).", "Some polarisation reaches 1 per μm at 5.81 eV, and at 6.00 eV all of them do, a spread of 0.19 eV. By axis, it is first reached at 6.00 eV across c and 5.81 eV along c.", "Up to 13 eV, the mean ε₂, smoothed by 0.1 eV, has peaks of 6.0 at 9.2 eV and 4.0 at 11.3 eV.", "The onsets share the error of HSE06's gap. In our tests on crystals other than halides to which it gave 4 to 6 eV, HSE06 missed 14 measured band gaps by 0.4 eV on average, nearly always too narrow, and 28 edges of absorption by as much, either way.", "The remaining notes are on the crystal's structure and ground state.", "The crystal lies 34 meV per atom above another structure of this formula, one from our own calculations in space group P2_1/c."]}, "run_times": {"this_property": ["HSE06 single point with band energies (10 atoms, 50 k-points, bands at 4 k-points): 27 s on 16 vCPUs (Intel Xeon).", "r²SCAN single point with independent-particle optics (10 atoms, 5×5×5 k-mesh, 102 bands, k·p interpolation between the k-points): 60 s on 4 vCPUs (Intel Xeon).", "r²SCAN single point with independent-particle optics (10 atoms, 5×5×5 k-mesh, 1 k-point for the optics, 49 empty bands): 21 s on 4 vCPUs (Intel Xeon).", "Together these used 13 vCPU-minutes."]}}